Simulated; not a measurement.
{"formula": "RbTlCdBr6", "space_group": "P312", "property": "effective masses", "method": {"name": "r²SCAN+rVV10 without spin–orbit coupling or phonons, as the bare bands' conductivity masses, averaged over each edge's carriers at 300 K", "program": "The DFT code and BoltzTraP2 26.3.1", "known_error": "We have no test on bands as narrow as its holes', whose masses depend strongly on the functional, and whose real carriers often hop as small polarons, while in our tests the electrons' masses of 12 semiconductors were 8% off HSE06's."}, "notes": ["A carrier's mass is the harmonic mean over directions.", "The distance to the next band is the least at one k-point, among the states within 0.1 eV of the edge.", "Spin–orbit coupling on its heavy atoms can change the masses markedly.", "Values are capped at 50 mₑ. A heavier mass is only rough, and the interpolation's noise can make it far too light.", "Coordinates of k are in the reciprocal axes of the conventional cell.", "The remaining notes are on the crystal's structure and ground state.", "The gap of a halide in r²SCAN+rVV10 is typically 25 to 35% too narrow, by our tests.", "With spin–orbit coupling a gap in r²SCAN+rVV10 is usually too narrow, so it needn't be nearer the real one than the gap without."], "structure": {"cell": {"a": 7.13, "c": 7.357}, "sites": [["Rb", "1a", 0, 0, 0], ["Tl", "1d", "1/3", "2/3", 0.5], ["Cd", "1f", "2/3", "1/3", 0.5], ["Br", "6l", 0.0007, 0.3728, 0.2808]], "relaxed_in": "r²SCAN+rVV10", "starting_structure": "a calculated one from the Alexandria database"}, "values": {"electron_mass_mₑ": 0.83, "electron_masses_by_direction_mₑ": {"in the ab plane": 0.84, "along c": 0.8}, "electron_density_of_states_mass_mₑ": 0.75, "effective_density_of_conduction_states_at_300_K_per_cm3": 1.6e+19, "conduction_bottom_at": "Γ", "distance_to_the_next_conduction_band_eV": 2.32, "hole_mass_mₑ": 5.5, "hole_masses_by_direction_mₑ": {"in the ab plane": 3.8, "along c": "over 50"}, "hole_density_of_states_mass_mₑ": 16, "effective_density_of_valence_states_at_300_K_per_cm3": 1.6e+21, "valence_top_at": "near k = (0.17, −0.08, 0.42)", "distance_to_the_next_valence_band_eV": 0.0}, "ground_state": {"method": "r²SCAN+rVV10", "program": "dft", "energy_above_hull_meV_per_atom": 31, "magnetic_order": "none"}, "notes_on_the_results": {"notes": ["Holes, whose edge lies at a point near k = (0.17, −0.08, 0.42): 3.82 mₑ in the ab plane and 55 along c, with a harmonic mean of 5.53. Their density-of-states mass, with all bands and valleys, is 15.6 mₑ. At the edge's own wavevector, the next band lies 0.05 eV lower. Among the states within 0.1 eV of the edge, that vertical distance falls to zero."]}, "run_times": {"this_property": ["r²SCAN+rVV10 single point with band energies, 2 runs (9 atoms, 48 k-points): 13 s (bands at 1 k-point) and 25 s (bands at 33 k-points) on 4 vCPUs (Intel Xeon).", "r²SCAN+rVV10 single point with band energies, 4 runs (9 atoms, 48 k-points): from 15 s (bands at 177 k-points) to 28 s (bands at 174 k-points) on 16 vCPUs (Intel Xeon), summing to 91 s.", "BoltzTraP2, band interpolation and Boltzmann transport (9 atoms, 8 bands, 348 irreducible k-points): 4 s on 4 vCPUs (AMD EPYC).", "Together these used 27 vCPU-minutes."]}}